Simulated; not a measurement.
{"formula": "TlBiS2", "space_group": "R-3m", "property": "point defect", "of": {"defect": "Bi vacancy"}, "method": {"name": "r²SCAN+rVV10 supercell at one k-point, searched from several starting structures in PBEsol, corrected for its size, and set against HSE06's band edges", "program": "VASP 6.6.1, with our DFT code for the band edges and the permittivity, and pydefect 0.10.1 for the correction"}, "notes": ["Charges from +3 to −3 were calculated, in a supercell of 48 atoms whose images lie 11.3 Å apart. There, at one mean-value k-point, away from Γ, VASP relaxed 28 defect structures with PBEsol, and then, with r²SCAN+rVV10, the best at each charge that the defect held. A relaxation stops, often at its first step in the second functional, once it is predicted to gain under 4 meV more in the first or 8 meV in the second, and that gain is counted. One that runs out of steps may have up to 50 meV left. The size correction (after Kumagai and Oba) uses a static permittivity of 63 to 101 by axis.", "At a charge of −1 or above, the vacancy's holes can bond the anions around it in many ways. So further starting structures brought those anions together, or moved one towards the empty site. The most promising new structures, if any, were also relaxed in r²SCAN+rVV10, and count where it finds them clearly lower. A still lower one isn't ruled out.", "The remaining notes are on the crystal's structure and ground state.", "The ground state's two gaps alone don't show whether spin–orbit coupling has inverted the bands.", "Without spin–orbit coupling, the gap in r²SCAN+rVV10 of a compound of Pb, Bi or Po can be far wider than the real one, as it is in PbTe and Bi₂Te₃.", "With spin–orbit coupling a gap in r²SCAN+rVV10 is usually too narrow, unless the bands are inverted, so it needn't be nearer the real one than the gap without."], "values": {"host_band_gap_eV": 0.83, "stable_charges": [1, -3], "further_charges_may_be_stable": true, "transition_levels": [{"charges": "+1/-3", "above_valence_band_eV": 0.09, "below_conduction_band_eV": 0.75}], "formation_energy_with_fermi_level_at_valence_band_top_eV": {"+3": 1.58, "+2": 1.73, "+1": 1.38, "-3": 1.74}, "formation_energy_with_fermi_level_in_mid_gap_eV": 0.49, "growth_for_these_energies": {"favours_the_defect": "most", "chemical_potentials_from_elements_at_0_K_eV": {"Bi": -1.32}, "in_equilibrium_with": ["elemental S", "solid Tl₄Bi₂S₅ from the Materials Project"]}, "opposite_growth": {"chemical_potentials_from_elements_at_0_K_eV": {"Bi": 0.0}, "in_equilibrium_with": ["elemental Bi"], "adds_to_formation_energy_eV": 1.32}}, "structure": {"cell": {"a": 4.095, "c": 22.098}, "sites": [["Tl", "3a", 0, 0, 0], ["Bi", "3b", 0, 0, 0.5], ["S", "6c", 0, 0, 0.2376]], "relaxed_in": "r²SCAN+rVV10", "starting_structure": "a measured one from the Crystallography Open Database"}, "ground_state": {"method": "r²SCAN+rVV10", "program": "our DFT code", "energy_above_hull_meV_per_atom": 0, "magnetic_order": "none"}, "notes_on_the_results": {"notes": ["Aligned by the mean electrostatic potential, HSE06's valence-band top lies 0.15 eV below r²SCAN+rVV10's, and its conduction-band bottom 0.07 eV above r²SCAN+rVV10's, whose gap is 0.61 eV with the supercell's settings. These values leave out spin–orbit coupling, which narrows the ground state's gap by 0.52 eV. Unless it is said below, a deep level stays put while those edges move, so its depth changes by that edge's shift.", "The level (+1/−3) takes more than one electron at once (negative U), and there the charge 0 lies 0.25 eV higher by a hydrogen-like estimate, −1 lies 0.17 eV higher by a hydrogen-like estimate and −2 lies 0.08 eV higher by a hydrogen-like estimate.", "At a charge of −3, its 6 nearest S (at first 2.84 Å away) move about 0.1 Å outwards. At a charge of +1, one S atom nearby moves 2.4 Å, into the empty site, and then has 2 S at 2.09 Å.", "At a charge of +3 it or the atoms near it can rearrange, but the best such structure that was found misses being stable by 0.20 eV where it comes nearest: one S atom nearby moves 3.3 Å, into the empty site, and then has 3 S at 2.06 to 2.11 Å.", "With the Fermi level less than 0.26 eV below the conduction-band bottom its energy is below zero, so it would form until it had pushed the Fermi level back.", "At a charge of +2, where it isn't stable, the last carriers may be the band's own, which only so small a cell holds near the defect. The level (+1/−3) lies so near the valence-band top that the charge +1 may not be stable. Only the nearest neighbours are listed, so longer bonds may be left out."], "on_the_method": {"known_error": "This sort of defect wasn't checked systematically, but donors' levels deeper than 0.1 eV were 0.4 eV from measured ones on average, and anion vacancies' 0.6 eV; formation energies were 0.5 eV off for Schottky and Frenkel pairs, nearly all in halides, and a like calculation of neutral oxygen vacancies was 0.8 eV off."}}, "run_times": {"this_property": ["Our DFT code, r²SCAN single point, 2 runs (4 atoms): 3 s (100 k-points) and 3 s (392 k-points) on 4 vCPUs (AMD EPYC).", "Our DFT code, r²SCAN single point with band energies, 2 runs (4 atoms, 256 k-points): 3 s (bands at 14 k-points) and 5 s (bands at 150 k-points) on 4 vCPUs (AMD EPYC).", "Our DFT code, HSE06 single point with band energies (4 atoms, 196 k-points, bands at 1 k-point): 44 s on 16 vCPUs (Intel Xeon).", "Our DFT code, r²SCAN single point with band energies (4 atoms, 196 k-points, bands at 4 k-points): 7 s on 4 vCPUs (Intel Xeon).", "Our DFT code, r²SCAN DFPT Γ-point phonons, permittivity and Born charges with their ground state (4 atoms, 392 k-points, further k-points of its own for the field's response): 30 s on 16 vCPUs (Intel Xeon).", "Our DFT code, r²SCAN DFPT Γ-point phonons with their ground state (4 atoms, 1,728 k-points): 38 s on 16 vCPUs (Intel Xeon).", "pydefect, finite-size charge corrections, 31 runs: 1 to 4 s each on 4 vCPUs, summing to 70 s.", "Its runs, timed or not, include those on the perfect crystal, and any on an element, but not those behind its hull of competing phases."]}}